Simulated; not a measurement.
{"formula": "CuNpO4", "space_group": "P2_1/c", "property": "relaxed structure and formation energy", "method": {"name": "r²SCAN+U (U = 3 eV on Cu)", "program": "dft", "known_error": "On oxides, oxysalts and halides of mono- and divalent Cu in our tests, each left out of the fit of its elements' energies, it missed measured formation enthalpies by 0.02 eV per atom on average."}, "notes": ["A learned potential took the relaxation's first steps, and DFT finished it. No distortion of lower symmetry was looked for, except any that an order of spins or orbitals brings, so the crystal may be unstable against one.", "The values with spin–orbit coupling rest on a further run, with no atom moved and the spins started along c. All the others leave it out. With Pa to Cm we haven't tested the coupling's effect on the formation energy against measurement, and it can differ much between functionals and between programs.", "The hull is built from a list of measured and predicted phases of these elements, in the same method. Most of those were relaxed by a learned potential and then loosely by DFT, which in a few left the potential's cell as it was.", "The energies of the metals with a U, and of O₂, F₂ and Cl₂, each have a shift that is fitted to measured formation enthalpies.", "A label such as O1 counts that element's sites, in the structure's order.", "The formation energy is relative to Cu's fitted energy, α-Np and O₂'s fitted energy.", "Our list of phases has no other structure of this formula, so none was compared.", "A partly filled 5f shell has several states in r²SCAN, and a calculation can end in one that is up to 0.1 eV per atom above the lowest, with another gap and another ranking of the magnetic orders.", "The moments on neptunium are the spins alone, without the orbital moment, which opposes the spin and is usually as large or larger. The real moments on neptunium, and their order, may be quite different, or they may vanish.", "Neptunium has no stable isotope, so this crystal is radioactive.", "With spin–orbit coupling a gap in r²SCAN+U is usually too narrow, so it needn't be nearer the real one than the gap without.", "r²SCAN+U can choose the wrong magnetic order, or give one to a crystal that really has none."], "caution": "Some of these results are doubtful; see the notes after them.", "values": {"formation_energy_eV_per_atom": -2.336, "energy_above_hull_meV_per_atom": 0, "band_gap_eV": 1.35, "gap_is_direct": false, "least_direct_gap_eV": 1.38, "density_g_per_cm3": 7.83, "volume_Å3_per_atom": 12.89, "magnetic_order": "antiferromagnetic", "kind_of_order_is_decided_in_this_method": true, "net_moment_μB_per_formula_unit": 0.0, "formation_energy_with_spin_orbit_eV_per_atom": -2.376, "band_gap_with_spin_orbit_eV": 1.16, "dimensions_of_bonding": 3, "is_polar": false, "nearest_neighbours_Å": {"Np–O": 1.88, "Cu–O": 1.93}, "neighbours": {"Cu": "6 O (2 at 1.93, 2 at 1.96 and 2 at 2.60 Å)", "Np": "6 O (2 at 1.88, 2 at 2.14 and 2 at 2.24 Å, the nearest two 180° apart) [NpO₆ octahedron, uneven bonds]", "O1": "1 Np at 1.88 Å and 2 Cu at 1.96 and 2.60 Å", "O2": "1 Cu at 1.93 Å and 2 Np at 2.14 and 2.24 Å"}, "shortest_distances_of_other_pairs_Å": {"Cu–Np": 3.26, "Cu–Cu": 3.96, "Np–Np": 3.96}, "lowest_mixture_of_other_formulas": [{"formula": "NpO3", "space_group": "I4/mcm", "share_of_atoms": 0.667, "formation_energy_eV_per_atom": -3.082, "structure_is_by_analogy": true}, {"formula": "CuO", "space_group": "C2/c", "share_of_atoms": 0.333, "formation_energy_eV_per_atom": -0.813, "structure_is_from": "the Materials Project"}], "energy_above_that_mixture_meV_per_atom": -10}, "structure": {"cell": {"a": 5.448, "b": 4.968, "c": 6.161, "beta": 111.99}, "sites": [["Cu", "2a", 0, 0, 0], ["Np", "2d", 0.5, 0, 0.5], ["O", "4e", 0.1877, 0.202, 0.42], ["O", "4e", 0.331, 0.6827, 0.6611]], "relaxed_in": "r²SCAN+U (U = 3 eV on Cu)", "before_relaxation": {"source": "a calculated one, made by putting other elements into a structure from the Materials Project or the Crystallography Open Database and relaxing it with the learned potential PET-OMat", "space_group": "P2_1/c", "cell": {"a": 5.503, "b": 5.019, "c": 6.191, "beta": 112.07}, "sites": [["Cu", "2a", 0, 0, 0], ["Np", "2d", 0.5, 0, 0.5], ["O", "4e", 0.1899, 0.2049, 0.428], ["O", "4e", 0.3319, 0.6822, 0.6656]]}}, "notes_on_the_results": {"notes": ["Through its 6 O, Cu shares edges with 2 Np, and corners with 4 Cu (Cu–O–Cu 120°) and 4 Np. Through its 6 O, Np shares edges with 2 Cu, and corners with 4 Cu and 4 Np (Np–O–Np 129°).", "The relaxed crystal is itself among the listed phases, one from Alexandria.", "Occupations of the d shells' natural orbitals, out of 1 for each spin, with U = 3 eV on Cu: Cu, majority 0.99 × 3, 0.98 × 2 and minority 0.99 × 3, 0.98, 0.35.", "The electrons with a U may settle in several states, and this is the lowest that a search found in this cell.", "The band gap is indirect, from the zone-boundary point k = (0.5, 0, −0.5) to the zone-boundary point k = (0, 0.5, 0.5). The least direct gap lies at the zone-boundary point k = (0, 0.5, 0.5). r²SCAN puts the filled 5f levels of neptunium too high and the empty ones too low, so the real gap may be much wider than r²SCAN's, as it was by 1.5 to 2 eV in our tests of three dioxides. Here k is in the reciprocal axes of the conventional cell."]}, "run_times": {"relaxation_and_ground_state": ["r²SCAN+U single point, 18 runs: from 22 s (12 atoms, 60 k-points, light settings) to 98 s (12 atoms, 60 k-points, spin-polarised) on 4 vCPUs (Intel Xeon), summing to 17 min.", "r²SCAN+U single point, 34 runs (spin-polarised): from 13 s (24 atoms, 36 k-points, light settings) to 87 s (24 atoms, 40 k-points, light settings) on 16 vCPUs, summing to 24 min.", "r²SCAN+U search for the lowest filling of the orbitals, 2 runs (12 atoms, 3×3×3 k-mesh, spin-polarised, light settings): 32 to 39 s each on 4 vCPUs (Intel Xeon).", "r²SCAN+U relaxation, 2 runs (12 atoms, spin-polarised): 81 s (60 k-points, 10 steps) and 2.8 min (240 k-points, 4 steps) on 16 vCPUs (Intel Xeon).", "r²SCAN+U single point with band energies, 2 runs (12 atoms, 240 k-points, spin-polarised): 2.2 min (bands at 225 k-points) and 2.2 min (bands at 45 k-points) on 16 vCPUs (Intel Xeon).", "r²SCAN+U single point with band energies (12 atoms, 36 k-points, bands at 14 k-points, spin-polarised): 43 s on 4 vCPUs (Intel Xeon).", "r²SCAN+U+SOC single point with band energies, 2 runs (12 atoms, 36 k-points): 79 s (bands at 14 k-points) and 3.1 min (with a search for the band edges over many further k-points) on 16 vCPUs (Intel Xeon).", "Together these used 11 vCPU-hours."]}}